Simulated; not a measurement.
{"formula": "Sc3ZrNi", "space_group": "C2/m", "property": "magnetic ground state among collinear orders", "method": {"name": "r²SCAN", "program": "dft", "known_error": "On metals with no moment on V to Ni or in an f shell in our tests, it told rightly whether a magnet has a net moment or is an antiferromagnet in 4 of 7, gave moments to 7 of 18 that have no magnetic order, and made weak magnets' moments several times too large. Its competing phases and elements may have used any of our builds. Put on one zero, their energies agreed within 0.13 meV per atom in nine of ten, but about one magnetic run in fifty ended in another state."}, "notes": ["The moments are spins alone, and a site's is that within a sphere whose radius is about 0.4 of its atom's shortest bond.", "A label such as Sc2 counts that element's sites, in the structure's order.", "The polarisation is averaged over about 0.1 eV."], "caution": "Some of these results are doubtful; see the notes after them.", "structure": {"cell": {"a": 17.281, "b": 3.244, "c": 7.567, "beta": 102.8}, "sites": [["Sc", "4i", 0.0046, 0, 0.1989], ["Sc", "4i", 0.1788, 0, 0.8856], ["Sc", "4i", 0.1965, 0, 0.3147], ["Zr", "4i", 0.4099, 0, 0.4532], ["Ni", "4i", 0.3936, 0, 0.9309]], "relaxed_in": "r²SCAN", "starting_structure": "a calculated one from the Alexandria database"}, "values": {"magnetic_order": "ferromagnetic", "kind_of_order_is_decided_in_this_method": true, "net_moment_μB_per_formula_unit": 0.59, "magnetisation_T": 0.067, "site_moments_μB": {"Sc2": 0.14, "Sc3": 0.12, "Ni": 0.08}, "spin_polarisation_at_fermi_level_percent": 8, "list_of_orders": [{"order": "parallel spins", "energy_meV_per_magnetic_atom": 0}, {"order": "no moments", "energy_meV_per_magnetic_atom": 5.3}]}, "ground_state": {"method": "r²SCAN", "program": "dft", "energy_above_hull_meV_per_atom": 79}, "notes_on_the_results": {"notes": ["By their coarse meshes of k-points, the list's energies can be several meV off.", "DFT often gives a metal weak moments that the real one lacks, so this one's may not be real.", "This is the lowest state found from 11 collinear starts. The list's distances and energies, per magnetic atom, are from rougher runs with fewer k-points, on the structure relaxed from parallel spins. With the two compared states relaxed and with the full k-points, the best other state lies 4.0 meV per magnetic atom higher. The atoms that count as magnetic here are 2/3 of the Sc and all of the Ni."]}}